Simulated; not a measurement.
{"formula": "CaGa2Al2", "space_group": "P4/nmm", "property": "orbital make-up of the electronic states", "method": {"name": "r²SCAN, with Löwdin's projections of the states", "program": "our DFT code", "known_error": "In our tests on 61 crystals, our DFT code and VASP agreed within 0.05 eV on a centre and 1 point on a share nine times in ten, but another choice of orbitals often changes a share by 10 to 60% of itself, and typically moves a centre by 0.1 eV, or by 0.3 for an early metal's d and 0.7 for a metal's p."}, "notes": ["Our DFT code projects the states on free atoms' orbitals, made orthogonal by Löwdin's method, and our own script averages over energy, so counts and shares are approximate.", "A shell's centre is the mean energy of the middle 80% of its filled states, over all its element's atoms, and its marks are the means around their 10% and 90% points. Its count includes its share of the bonds, so a formally empty shell has one too.", "Energies are from the Fermi level, and states are counted down to −17 eV. A shell may have gaps between its marks, so its centre is a mean and needn't be a level. Weight in a distant band can pull a mark far out, and the centre too.", "Densities of states are of both spins, and are converged to about 5%, except beside narrow peaks and in dips. Those at the Fermi level are averaged over about 0.1 eV, so beside a steep edge they take in its tail.", "The rest of the states lies in shells that aren't named, such as most elements' outer s, or in no orbital, as between the atoms. Most metals' empty p shells aren't projected on, so their neighbours' counts and shares take in part of that weight.", "The empty d shell of Ca is projected on for the shares, and not for the counts.", "The d shell of Ca is wide enough to take in part of the neighbours' states, so its weight at the Fermi level can be too high."], "values": {"filled_shells": {"Ga 4s": {"electrons_per_atom": 1.1, "centre_eV": -6.98, "lower_mark_eV": -10.0, "upper_mark_eV": -2.4}, "Ga 4p": {"electrons_per_atom": 2.6, "centre_eV": -3.38, "lower_mark_eV": -7.4, "upper_mark_eV": -0.9}, "Al 3p": {"electrons_per_atom": 2.2, "centre_eV": -3.93, "lower_mark_eV": -8.6, "upper_mark_eV": -1.1}}, "states_at_the_fermi_level_per_eV_per_atom": 0.21, "mean_states_per_eV_per_atom_in_ranges_from_the_fermi_level": {"−1.5 to 0 eV": 0.27, "−0.3 to 0 eV": 0.18, "0 to 0.3 eV": 0.22, "0 to 1.5 eV": 0.39}, "shares_at_the_fermi_level_percent": {"Ga 4p": 33, "Al 3p": 24, "Ca 3d": 15, "Ga 4s": 9, "the rest": 19}, "states_at_the_fermi_level_per_eV_per_atom_of_its_element": {"Ca 3d": 0.16, "Ga 4s": 0.047, "Ga 4p": 0.17, "Al 3p": 0.12}}, "structure": {"origin_choice": 2, "cell": {"a": 4.312, "c": 10.797}, "sites": [["Ca", "2c", 0.25, 0.25, 0.2449], ["Ga", "2a", 0.75, 0.25, 0], ["Ga", "2c", 0.25, 0.25, 0.6373], ["Al", "2b", 0.75, 0.25, 0.5], ["Al", "2c", 0.25, 0.25, 0.8672]], "relaxed_in": "r²SCAN", "starting_structure": "a calculated one from the Alexandria database"}, "ground_state": {"method": "r²SCAN", "program": "our DFT code", "energy_above_hull_meV_per_atom": 41, "magnetic_order": "none"}, "notes_on_the_results": {"notes": ["Within 1.5 eV of the Fermi level the density of states, per eV and atom and averaged over about 0.1 eV, is highest (0.59) at the upper end of that range. Within 1.5 eV of the Fermi level it is lowest (0.16) at −0.05 eV.", "The remaining notes are on the crystal's structure and ground state.", "The crystal lies 41 meV per atom above another structure of this formula, a measured one (COD 8104451) in space group I4/mmm."]}, "run_times": {"this_property": ["Our DFT code, r²SCAN single point with density of states, 2 runs (10 atoms, 256 k-points, 1,350-point k-mesh for the density of states): 10 to 11 s each on 16 vCPUs (AMD EPYC).", "Of these, the runs added for the analysis of the shells (methods run: r²SCAN) used 2.7 vCPU-minutes.", "Of these, the runs added for the analysis of the Fermi level (methods run: r²SCAN) used 2.9 vCPU-minutes.", "A calculation may also rest on runs that weren't added for it."]}}